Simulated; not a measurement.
{"formula": "Ba4GdCo3O12", "space_group": "Cm", "property": "effective masses", "method": {"name": "r²SCAN+U without spin–orbit coupling or phonons, as the bare bands' conductivity masses, averaged over each edge's carriers at 300 K", "program": "The DFT code and BoltzTraP2 26.3.1"}, "notes": ["A carrier's mass is the harmonic mean over directions.", "The distance to the next band is the least at one k-point, among the states within 0.1 eV of the edge.", "A density-of-states mass is that of one band with both spins which would hold as many carriers.", "Spin–orbit coupling on its heavy atoms can change the masses markedly.", "The moments are held in their order, which a real crystal may have lost at 300 K. Another order, even of nearly the same energy, can halve or double a heavy mass.", "Values are capped at 50 mₑ. A heavier mass is only rough, and the interpolation's noise can make it far too light.", "These masses can depend strongly on the U, and with the same U two codes differed by a quarter in one of our tests. Real carriers in such a crystal may hop as small polarons, which are left out.", "Coordinates of k are in the reciprocal axes of the conventional cell.", "The remaining notes are on the crystal's structure and ground state.", "In our tests on oxides, the gap in r²SCAN with a U missed measured ones by 0.5 eV on average, and was about as often too wide as too narrow.", "r²SCAN+U can choose the wrong magnetic order, or give one to a crystal that really has none.", "With a U, an order of the d orbitals can distort a crystal far more than it really does."], "caution": "Some of these results are doubtful; see the notes after them.", "structure": {"cell": {"a": 9.995, "b": 5.773, "c": 10.057, "beta": 109.35}, "sites": [["Ba", "2a", 0, 0, 0], ["Ba", "2a", 0.1491, 0, 0.4536], ["Ba", "2a", 0.4105, 0, 0.2325], ["Ba", "2a", 0.5666, 0, 0.7053], ["Gd", "2a", 0.2811, 0, 0.8492], ["Co", "2a", 0.6956, 0, 0.0852], ["Co", "2a", 0.7801, 0, 0.3443], ["Co", "2a", 0.8647, 0, 0.6063], ["O", "2a", 0.0524, 0, 0.7099], ["O", "2a", 0.5058, 0, 0.9818], ["O", "2a", 0.677, 0, 0.4741], ["O", "2a", 0.8859, 0, 0.2194], ["O", "4b", 0.1681, 0.2827, 0.2217], ["O", "4b", 0.2371, 0.2701, 0.9796], ["O", "4b", 0.3252, 0.2663, 0.7038], ["O", "4b", 0.3935, 0.2859, 0.4708]], "relaxed_in": "r²SCAN+U (U = 2.3 eV on Co)", "starting_structure": "a guess, made by putting other elements into another crystal's structure, and relaxing or resizing it with learned potentials"}, "values": {"electron_mass_mₑ": 11, "electron_masses_by_direction_mₑ": {"along b": 7.8, "at 3° from a": 10, "at 3° from the normal to the ab plane": 21}, "electron_density_of_states_mass_mₑ": 4.0, "effective_density_of_conduction_states_at_300_K_per_cm3": 2e+20, "conduction_bottom_at": "zone-boundary point k = (1, 0, −0.5)", "distance_to_the_next_conduction_band_of_its_spin_eV": 0.12, "distance_to_the_conduction_bottom_of_the_other_spin_eV": 0.65, "hole_mass_mₑ": 4.6, "hole_masses_by_direction_mₑ": {"along b": 1.6, "at 3° from [10−1]": "over 50", "at 2° from [101]": "over 50"}, "hole_density_of_states_mass_mₑ": 5.5, "effective_density_of_valence_states_at_300_K_per_cm3": 3.2e+20, "valence_top_at": "Γ", "distance_to_the_next_valence_band_of_its_spin_eV": 0.14, "distance_to_the_valence_top_of_the_other_spin_eV": 0.15}, "ground_state": {"method": "r²SCAN+U", "program": "dft", "energy_above_hull_meV_per_atom": 21, "magnetic_order": "ferrimagnetic", "kind_of_order_is_decided_in_this_method": false}, "notes_on_the_results": {"notes": ["Holes, whose edge lies at Γ: 1.58 mₑ along b, 75 at 3° from [10−1] and 110 at 2° from [101], with a harmonic mean of 4.59. Their density-of-states mass, that of one band with both spins which would hold as many carriers as all their valleys do, is 5.48 mₑ. At the edge's own wavevector, the next band of its spin lies 0.19 eV lower. Among the states within 0.1 eV of the edge, that vertical distance falls to about 0.14 eV. The other spin's edge lies about 0.15 eV lower.", "The gap of these bands, 0.59 eV, is well under HSE06's, 1.77, but HSE06 can overstate the gaps of such compounds, so either may be the nearer.", "The real crystal may be a metal, without these band edges.", "The remaining notes are on the crystal's structure and ground state.", "The crystal's structure is within 0.1 Å of space group R3m.", "The crystal's relaxation began in space group R-3m with 20 atoms in the primitive cell, and didn't keep that symmetry.", "The magnetic order is undecided, since the order that was lowest in rougher runs has no final run on this structure.", "The pattern of the opposed spins is in doubt, since the order that was lowest in rougher runs seems to lack a change of structure by which the ground state gained.", "Against the structure on which the magnetic orders were first compared, the lowest one's relaxation shifts atoms by up to 0.08 Å."], "on_the_method": {"known_error": "We have no test on magnets or on bands as narrow as its electrons' and holes', whose masses depend strongly on the functional and the U, and whose real carriers often hop as small polarons."}}, "run_times": {"this_property": ["r²SCAN+U single point with band energies, 5 runs (20 atoms, 192 k-points, spin-polarised): from 94 s (bands at 1 k-point) to 4.9 min (bands at 320 k-points) on 16 vCPUs (Intel Xeon), summing to 16 min.", "BoltzTraP2, band interpolation and Boltzmann transport (20 atoms, 13 bands, 311 irreducible k-points): 5 s on 4 vCPUs (AMD EPYC).", "Together these used 4.2 vCPU-hours."]}}